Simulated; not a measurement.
{"formula": "SrPuIrO6", "space_group": "P-31c", "property": "refractive index and optical absorption", "method": {"name": "r²SCAN by independent particles, moved to HSE06's gap, without excitons, local fields, phonons or spin–orbit coupling", "program": "dft", "known_error": "In our test on PbTe, whose gap spin–orbit coupling nearly closes, this method falsely made it a solar cell of 28% efficiency."}, "notes": ["Spin–orbit coupling, which is left out, splits a partly filled f shell, and may change the gap and this spectrum markedly.", "The onsets share the error of HSE06's gap. We have no test on such magnets, and in our tests on four magnetic dioxides of actinides HSE06 missed the measured gap by 0.3 eV on average.", "The remaining notes are on the crystal's structure and ground state.", "A partly filled 5f shell has several states in r²SCAN, and a calculation can end in one that is up to 0.1 eV per atom above the lowest, with another gap and another ranking of the magnetic orders.", "r²SCAN puts the filled 5f levels of plutonium too high and the empty ones too low, so the real gap may be much wider than r²SCAN's, as it was by 1.5 to 2 eV in our tests of three dioxides.", "The ground state's band edges weren't searched for again with spin–orbit coupling, so its gap with that may be too wide. The ground state's two gaps alone don't show whether spin–orbit coupling has inverted the bands.", "With spin–orbit coupling a gap in r²SCAN is usually too narrow, unless the bands are inverted, so it needn't be nearer the real one than the gap without.", "The magnetic orders were compared without spin–orbit coupling, which is strong on Ir, and can change which is lowest.", "r²SCAN can choose the wrong magnetic order, or give one to a crystal that really has none."], "caution": "Some of these results are doubtful; see the notes after them.", "structure": {"cell": {"a": 5.418, "c": 10.729}, "sites": [["Sr", "2b", 0, 0, 0], ["Pu", "2c", "1/3", "2/3", 0.25], ["Ir", "2d", "2/3", "1/3", 0.25], ["O", "12i", 0.0244, 0.3772, 0.6466]], "relaxed_in": "r²SCAN", "starting_structure": "a calculated one from the Alexandria database"}, "values": {"refractive_index_at_long_wavelengths": 2.55, "electronic_permittivity": 6.5, "refractive_index_at_589_nm": 3.15, "refractive_index_at_589_nm_by_polarisation": {"across c": 3.46, "along c": 2.43}, "birefringence_at_long_wavelengths": 0.684, "birefringence_at_589_nm": 1.318, "abbe_number": null, "onset_of_direct_absorption_at_1_per_μm_eV": 1.47, "onset_above_band_gap_eV": 0.2, "onset_of_direct_absorption_at_10_per_μm_eV": 1.55, "direct_absorption_at_589_nm_per_μm": 15, "efficiency_of_an_ideal_solar_cell_0.5_μm_thick_by_direct_absorption_percent": 26.7}, "ground_state": {"method": "r²SCAN", "program": "dft", "energy_above_hull_meV_per_atom": 99, "magnetic_order": "antiferromagnetic"}, "notes_on_the_results": {"notes": ["Spin–orbit coupling takes much of r²SCAN's gap, so this spectrum, which lacks it, may be far from the real one.", "Every transition is moved up by 1.06 eV, which makes the least direct gap 1.47 eV, as in HSE06. The band gap in HSE06 is 1.27 eV, and without phonons nothing is absorbed between the two.", "The transition across r²SCAN's least direct gap is forbidden or nearly so: its Kane energy 2|p|²/m is under 0.01 eV. No transition at that point up to 3.0 eV higher has a mean Kane energy of 1 eV. But absorption is strong just above that gap, so the transition across the least direct gap doesn't describe the edge.", "The polarisations' onsets lie close together: their spread, from where one reaches 1 per μm to where all do, is 0.05 eV.", "Up to 8 eV, the mean ε₂, smoothed by 0.1 eV, has peaks of 3.5 at 1.7 eV, 6.7 at 2.3 eV, 4.2 at 3.5 eV and 4.1 at 6.0 eV.", "Light of 589 nm lies above the direct gap, so the index there is the real part of a complex one, which we haven't tested and which can change fast with the wavelength. The mean index doesn't rise from 656 nm to 486, where it is 2.71 and 2.15, so it has no Abbe number.", "Sunlight (AM1.5G) offers 36.5 mA/cm² above the band gap of 1.27 eV, of which a film 500 nm thick on a mirror, with no reflection at its front, absorbs 29.8 by direct transitions. With only the radiative loss of a perfect absorber with that gap, a film's efficiency would be 26.7%. That is as uncertain as the absorption near the edge.", "The shift exceeds the gap that it corrects, so the strength of the absorption near the edge is uncertain. Where that absorption is strong, the index is uncertain too, even at long wavelengths. In a magnet one shift for all transitions is crude, and those within an ion's own shell, which colour many such crystals, are missing. Its magnetic order, with its orbitals, has less symmetry than the given structure, and so adds to any difference between polarisations. Domains, or warmth, would average that part out. With Pu, spin–orbit coupling could lower the edge by anything from almost nothing to about 1.2 eV, and no value from this spectrum is corrected for that. If p, d or f levels of Pu and Ir form a band edge, spin–orbit coupling mixes them, which can brighten a weak or forbidden transition, though not one that parity forbids. r²SCAN misplaces the f levels of Pu, so the transitions from or to them are unreliable.", "The order of its spins splits polarisations that the given structure makes alike, so the spread of the onsets is unsure, and the birefringence may owe something to that order.", "HSE06 can hold up moments and open a false gap in a compound of a 4d or 5d metal that is really a metal, as many ruthenates and molybdates are.", "The remaining notes are on the crystal's structure and ground state.", "The ground state's moments on plutonium are the spins alone, without the orbital moments that spin–orbit coupling brings. The real moments on plutonium, and their order, may be quite different, or they may vanish.", "In its magnetic order, a distortion strains the crystal by up to 0.6% and shifts atoms by up to 0.04 Å, which is averaged out in the structure that is given."]}, "run_times": {"this_property": ["HSE06 single point with band energies, 2 runs (36 atoms, 16 k-points, bands at 4 k-points, spin-polarised): 1.8 to 2.5 h each on 32 vCPUs (Intel Xeon).", "PBEsol+U single point, 2 runs (36 atoms, 6 k-points, spin-polarised): 34 s to 1.7 min each on 4 vCPUs (Intel Xeon).", "PBEsol+U search for the lowest filling of the orbitals (36 atoms, 6 k-points, spin-polarised, light settings): 11 min on 4 vCPUs (Intel Xeon).", "r²SCAN single point with independent-particle optics, with its SCF unconverged (36 atoms, 72 k-points, 202 empty bands, spin-polarised): 4.8 min on 16 vCPUs (Intel Xeon).", "r²SCAN single point with independent-particle optics, 2 runs (36 atoms, 72 k-points, spin-polarised): 15 min (1 k-point for the optics, 130 empty bands) and 51 min (202 empty bands, k·p interpolation between the k-points) on 32 vCPUs (Intel Xeon).", "Together these used 176 vCPU-hours."]}}